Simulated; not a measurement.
{"formula": "Ra2CaPuO6", "space_group": "C2/m", "property": "electric field gradients and quadrupole couplings", "method": {"name": "r²SCAN+U (U = 1 eV on Pu)", "program": "dft", "known_error": "In our tests on 74 crystals, none a known magnet or with a U, 83 quadrupole couplings lay typically 10% from the measured ones, but small ones can be far off, and in four salts with nearly degenerate d orbitals Fe's Mössbauer splittings were mostly 1.6 to 3 times too large."}, "notes": ["The gradients are for atoms at rest. Vzz is the tensor's principal value of largest size. A coupling is the size of eQVzz/h, for the isotope's tabulated quadrupole moment Q (Stone, IAEA, INDC(NDS)-0833, 2021). A site's number counts its element's sites in the structure's order.", "Spin–orbit coupling is left out, which can move the gradients at and beside Pu. In our tests it moved some heavy elements' by next to nothing, and Bi's in Bi₂Se₃ by over half.", "We haven't compared a gradient at Ra with measurement, so the known error doesn't cover it.", "The gradients are those of the magnetic state, whose order, uneven filling of the orbitals or slight distortion can give a site a gradient or an asymmetry that the structure's symmetry forbids. Where it makes a site's atoms differ, the largest is given. An NQR line leaves out the hyperfine field of that order, which would split it.", "The remaining notes are on the crystal's structure and ground state.", "Nearly all the compounds of Ra from which the hull is built are copies of like elements' compounds, so a missing competing phase is likelier than usual.", "With spin–orbit coupling a gap in r²SCAN+U is usually too narrow, so it needn't be nearer the real one than the gap without.", "r²SCAN+U can choose the wrong magnetic order, or give one to a crystal that really has none."], "caution": "Some of these results are doubtful; see the notes after them.", "structure": {"cell": {"a": 10.676, "b": 6.16, "c": 6.208, "beta": 125.23}, "sites": [["Ra", "4i", 0.25, 0, 0.75], ["Ca", "2a", 0, 0, 0], ["Pu", "2d", 0, 0.5, 0.5], ["O", "4i", 0.2643, 0, 0.2267], ["O", "8j", 0.0183, 0.2642, 0.2824]], "relaxed_in": "r²SCAN+U (U = 1 eV on Pu)", "starting_structure": "a guess, made by putting other elements into another crystal's structure, with its cell estimated from like compounds, by learned potentials and a fit to DFT's volumes"}, "values": {"sites": {"Ra": {"Vzz_1e21_V_per_m2": 3.83, "asymmetry": 0.83}, "Ca": {"Vzz_1e21_V_per_m2": 0.155, "asymmetry": 0.89, "isotope": "43Ca", "quadrupole_coupling_size_MHz": 0.153, "highest_NQR_line_MHz": 0.03}, "Pu": {"Vzz_1e21_V_per_m2": null}, "O1": {"Vzz_1e21_V_per_m2": 2.75, "asymmetry": 0.47, "Vzz_axis": "along its bonds to Ca and Pu", "isotope": "17O", "quadrupole_coupling_size_MHz": 1.7, "highest_NQR_line_MHz": 0.491}, "O2": {"Vzz_1e21_V_per_m2": 2.72, "asymmetry": 0.58, "Vzz_axis": "towards a neighbouring Pu", "isotope": "17O", "quadrupole_coupling_size_MHz": 1.68, "highest_NQR_line_MHz": 0.477}}}, "ground_state": {"method": "r²SCAN+U", "program": "dft", "energy_above_hull_meV_per_atom": 0, "magnetic_order": "antiferromagnetic"}, "notes_on_the_results": {"notes": ["In 10²¹ V/m², Vzz comes out as +7.22 (asymmetry 0.43) at Pu. That isn't given as a value, since the f shell may be partly filled, and this calculation can't be relied on for which of its orbitals are filled.", "By Löwdin's projections, O1's p orbital along the axis of Vzz holds 1.53 electrons, and the two across it 1.65 each on average; O2's p orbital along the axis of Vzz holds 1.53 electrons, and the two across it 1.65 each on average. These counts move charge from anions to cations, so they compare only between sites with like neighbours, and to about 0.03 electron. In our tests an imbalance of under 0.2 electron followed the gradient poorly.", "Where the asymmetry is near 1, Vzz's sign and axis say little.", "The remaining notes are on the crystal's structure and ground state.", "The crystal's relaxation began in space group P2_1/c with 20 atoms in the primitive cell, and ended within 0.03 Å of the higher symmetry of space group C2/m.", "The ground state's moments on plutonium are the spins alone, without the orbital moments that spin–orbit coupling brings. The real moments on plutonium, and their order, may be quite different, or they may vanish.", "The electrons with a U may settle in several states, and this is the lowest that a search found in this cell."]}, "run_times": {"this_property": ["r²SCAN+U single point with electric field gradients (40 atoms, 54 k-points, spin-polarised): 83 s on 16 vCPUs (Intel Xeon).", "r²SCAN+U single point (40 atoms, 54 k-points, spin-polarised): 1.7 min on 16 vCPUs (Intel Xeon).", "Together these used 50 vCPU-minutes."]}}